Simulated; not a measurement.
{"material": "Cmcm TiSi₂(010) on P-42₁c Pd₄S(001)", "family": "joints between two conductors", "design": {"substrate": "Pd4S", "film": "TiSi2 Cmcm", "fit": 1}, "method": "One abrupt interface between two stoichiometric slabs in vacuum, at 0 K, with the film strained to the substrate. Indices are on the axes of each space group's standard setting. Each crystal was relaxed beforehand in r²SCAN+rVV10 in VASP. The learned potential PET-MAD ranked its faces and endings, and with D3 chose the arrangement, and but for magnetic metals and some other magnets set the film's thinning and inner displacements and each slab's far face, which DFT holds as they are. r²SCAN+rVV10 in our DFT code (PAW, 480 eV, dipole correction) relaxed up to 6 Å on each side of the interface, and the same atoms of each slab alone, for up to three pairs of endings. The values are those of the pair with the highest work of separation less the cost of its two cuts, which is the potential's less what the bare slabs gain in DFT.", "check_against_measurements": {"summary": "The works were compared with published values for 30 pairs. The 6 pairs of solid elements, whose values rest on estimated surface energies, were 0.27 J/m² off (root mean square), but the 24 of a metal on a carbide, nitride or boride, mostly measured as liquid drops and then raised by 28% (the median by which the solid metals' calculated surface energies exceed their liquids' measured surface tensions), were 1.3 J/m² too high on average, and their differences hardly beat predicting none (1.15 against 1.26 J/m²). The work functions of 41 faces, nearly all of elements, were 0.31 eV off, and 0.11 eV too low on average. Works between other compounds, and the distance, are unchecked. About a fifth of the library was added after this comparison: most of its magnets, ordered alloys and semimetals, every crystal of over 24 atoms, and those with Pr, Nd or a noble gas.", "properties": {"work of separation": {"bar": "missed, with an error in a change of 1.18 J/m², against a bar of 0.45 and 1.44 for predicting no change", "least_change_taken_as_resolved": "1.45 J/m²"}, "contact potential": {"bar": "missed, with an error in a change of 0.41 eV, against a bar of 0.30 and 0.82 for predicting no change", "least_change_taken_as_resolved": "0.45 eV"}}}, "warnings": ["Nothing tests how far the two crystals would react in time, or whether this interface could be grown. Other faces, endings or oxygen contents can give very different values."], "substrate": {"formula": "Pd4S", "space_group": "P-42_1c", "lattice_lengths_A": [5.136, 5.136, 5.599], "face": "(001)", "cells_in_the_ending": 1, "outer_planes_before_relaxing": "Pd₂, Pd₂ at 1.0 Å, S at 1.9 Å, Pd₂ at 2.8 Å", "on_the_relaxed_bare_face": "each element's outermost atom lies at a depth of 0.0 Å for Pd and 1.6 Å for S", "bare_work_function_eV": 4.76}, "film": {"formula": "TiSi2", "space_group": "Cmcm", "lattice_lengths_A": [3.522, 13.501, 3.563], "face": "(010)", "cells_in_the_ending": 1, "outer_planes_before_relaxing": "Si₂, Ti at 2.0 Å, Si at 2.6 Å", "on_the_relaxed_bare_face": "each element's outermost atom lies at a depth of 0.0 Å for Si and 2.1 Å for Ti", "note": "The lattice lengths are the unstrained crystal's, and the bare levels the strained film's.", "bare_work_function_eV": 5.26}, "fit": "2 cells of TiSi₂(010) on 1 of Pd₄S(001), with [101] along [100], in 26.4 Å² and 49 atoms; the film is strained by +3.1% and +1.9% in the plane and −1.1% along its normal", "values": {"work_of_separation_J_per_m2": 4.85, "shortest_distance_across_A": 2.35, "contact_potential_eV": 0.5}, "standard_errors": {}, "definitions": {"work_of_separation_J_per_m2": "The energy to part the interface into two relaxed slabs, with the film still strained.", "shortest_distance_across_A": "The shortest distance between an atom of the substrate and one of the film.", "contact_potential_eV": "The film's work function less the substrate's, on the bare faces that join."}, "search": ["the learned potential PET-MAD, with D3's dispersion, relaxed 120 placings of 9 pairs of endings, and has a work of separation of 4.73 J/m² for this one", "Pd₄S ends, before relaxing and in one cell of its face, in Pd₂, Pd₂ at 1.0 Å, S at 1.9 Å, Pd₂ at 2.8 Å", "TiSi₂ ends, before relaxing and in one cell of its face, in Si₂, Ti at 2.0 Å, Si at 2.6 Å"], "other_endings": ["in the same DFT with TiSi₂ ending in Si, Ti at 0.6 Å, Si₂ at 2.6 Å, which ranks 0.53 J/m² behind: contact potential −0.56 eV and work of separation 4.30 J/m², with a bare work function of 4.20 eV for TiSi₂ and Si–Pd nearest across (its joined cell's furthest atom, of Si, moved 0.44 Å)", "in the same DFT with TiSi₂ ending in Ti, Si at 0.6 Å, Si at 2.2 Å, Ti at 2.8 Å, which ranks 0.54 J/m² behind: contact potential −1.09 eV and work of separation 4.30 J/m², with a bare work function of 3.68 eV for TiSi₂ and Si–Pd nearest across (its joined cell's furthest atom, of Pd, moved 0.22 Å)"], "bonding": "shortest distance across 2.35 Å (Si–Pd, the film's atom first); contacts within 1.17 times their covalent radii and 0.7 Å of both atoms' shortest: Si–Pd 37.9 per nm² at 2.35–2.84 Å", "structure": {"cell_A": [[5.136, 0.0, 0.0], [0.0, 5.136, 0.0], [0.0, 0.0, 40.32]], "symbols": "S Pd Pd Pd Pd S Pd Pd Pd Pd S Pd Pd Pd Pd S Pd Pd Pd Pd S Pd Pd Pd Pd Ti Si Si Ti Si Si Ti Si Si Ti Si Si Ti Si Si Ti Si Si Ti Si Si Ti Si Si", "substrate_atoms": 25, "positions_from_the_learned_potential_A": [[2.58, 2.57, 7.39], [3.73, 0.75, 8.22], [1.43, 4.38, 8.21], [1.15, 1.76, 9.05], [4.0, 3.36, 9.05], [0.0, 0.0, 10.09], [1.84, 3.9, 10.92], [3.3, 1.23, 10.92], [4.39, 3.77, 11.94], [0.75, 1.37, 11.94], [2.57, 2.57, 12.81], [3.76, 0.76, 13.69], [1.38, 4.38, 13.69], [1.19, 1.81, 14.73], [3.94, 3.33, 14.73], [0.0, 5.13, 15.56], [1.81, 3.94, 16.47], [3.33, 1.18, 16.46], [4.41, 3.8, 17.57], [0.73, 1.32, 17.57], [2.57, 2.56, 18.2], [3.73, 0.91, 19.37], [1.43, 4.22, 19.37], [1.17, 1.58, 20.35], [4.0, 3.55, 20.35], [1.3, 1.29, 32.93], [1.3, 3.85, 32.77], [0.02, 2.57, 31.06], [2.58, 2.57, 30.46], [1.3, 1.28, 28.51], [1.3, 3.85, 28.5], [0.02, 2.56, 26.53], [2.59, 2.56, 25.99], [3.89, 3.8, 24.41], [1.33, 3.94, 23.81], [0.02, 2.57, 22.13], [2.58, 2.56, 22.01], [3.87, 3.85, 32.93], [3.86, 1.28, 32.77], [2.58, 0.0, 31.06], [0.01, 5.13, 30.46], [3.87, 3.85, 28.51], [3.87, 1.28, 28.5], [2.59, 5.13, 26.53], [0.02, 5.13, 25.95], [1.28, 1.33, 24.41], [3.84, 1.19, 23.81], [2.59, 5.14, 21.68], [0.02, 5.13, 21.76]], "relaxed_positions_A": [[2.58, 2.57, 7.39], [3.73, 0.75, 8.22], [1.43, 4.38, 8.21], [1.15, 1.76, 9.05], [4.0, 3.36, 9.05], [0.0, 0.0, 10.09], [1.84, 3.9, 10.92], [3.3, 1.23, 10.92], [4.39, 3.77, 11.94], [0.75, 1.37, 11.94], [2.57, 2.57, 12.81], [3.76, 0.76, 13.69], [1.38, 4.38, 13.69], [1.19, 1.81, 14.73], [3.94, 3.33, 14.73], [0.0, 5.13, 15.58], [1.81, 3.93, 16.46], [3.33, 1.2, 16.46], [4.39, 3.83, 17.58], [0.75, 1.3, 17.57], [2.57, 2.56, 18.22], [3.78, 0.95, 19.36], [1.37, 4.18, 19.36], [1.23, 1.54, 20.39], [3.93, 3.59, 20.39], [1.29, 1.29, 33.0], [1.29, 3.85, 32.84], [0.01, 2.57, 31.13], [2.58, 2.57, 30.52], [1.3, 1.28, 28.58], [1.3, 3.85, 28.56], [0.01, 2.57, 26.6], [2.58, 2.57, 26.05], [3.87, 3.82, 24.45], [1.31, 3.91, 23.89], [0.01, 2.57, 22.13], [2.58, 2.57, 22.08], [3.86, 3.85, 33.0], [3.86, 1.29, 32.84], [2.58, 0.0, 31.13], [0.01, 5.14, 30.52], [3.86, 3.85, 28.58], [3.86, 1.28, 28.56], [2.58, 5.13, 26.6], [0.01, 5.13, 26.03], [1.29, 1.31, 24.45], [3.85, 1.22, 23.89], [2.58, 5.13, 21.75], [0.01, 5.13, 21.79]], "largest_force_eV_per_A": 0.034}, "run_times": ["structure search with the learned potential PET-MAD and D3 (49 atoms): 143 s on 16 vCPUs (Intel Xeon).", "r²SCAN+rVV10 relaxation of a slab in our DFT code, 7 runs (24 to 49 atoms): 32 to 150 s each on 16 vCPUs (Intel Xeon).", "r²SCAN+rVV10 single point of a slab in our DFT code, 7 runs (24 to 49 atoms): 11 to 115 s each on 16 vCPUs (AMD EPYC, Intel Xeon)."]}